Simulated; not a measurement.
{"formula": "Ni5As", "space_group": "C2/m", "property": "plasma frequency and Fermi velocity", "method": {"name": "r²SCAN", "program": "The DFT code and BoltzTraP2 26.3.1", "known_error": "In our tests on 28 metals, its plasma frequencies missed the measured ones by 13% in the median and were mostly too high, most of all in the magnets Fe and FeSn, at 1.7 and 2.6 times the measured."}, "notes": ["BoltzTraP2 interpolated the bands from 4940 irreducible k-points. The sums over the Fermi surface are at 300 K, without spin–orbit coupling. The plasma frequency is Drude's, unscreened. All electrons are taken to have one mean free path λ, which isn't calculated. Correlations that make electrons heavier are left out.", "These are the figures of the magnetic order that is given, and can change much with that order."], "caution": "The crystal's structure or ground state is in some doubt; see the notes after the results.", "values": {"plasma_frequency_eV": 2.32, "rms_fermi_velocity_1e5_m_per_s": 1.47, "resistivity_times_mean_free_path_1e-16_ohm_m2": 15.0, "lowest_plasma_frequency_eV": 1.98, "highest_plasma_frequency_eV": 2.63, "resistivity_times_mean_free_path_along_best_axis_1e-16_ohm_m2": 12.3, "resistivity_times_mean_free_path_along_worst_axis_1e-16_ohm_m2": 20.8}, "structure": {"cell": {"a": 5.042, "b": 6.981, "c": 7.563, "beta": 95}, "sites": [["Ni", "4g", 0, 0.2041, 0], ["Ni", "4i", 0.2552, 0, 0.5104], ["Ni", "4i", 0.3176, 0, 0.8463], ["Ni", "8j", 0.019, 0.2412, 0.6662], ["As", "4i", 0.2396, 0, 0.1942]], "relaxed_in": "r²SCAN", "starting_structure": "a calculated one, made by putting other elements into a structure from the Materials Project or the Crystallography Open Database and relaxing it with the learned potential PET-OMat"}, "ground_state": {"method": "r²SCAN", "program": "dft", "energy_above_hull_meV_per_atom": 63, "magnetic_order": "antiferromagnetic", "kind_of_order_is_decided_in_this_method": false}, "notes_on_the_results": {"notes": ["The plasma frequency is 2.63 eV along b, 2.30 along a and 1.98 normal to the ab plane, with a root mean square of 2.32. On their own k-mesh, these sums have 1.05 states per eV and atom at the Fermi level.", "The resistivity times λ is 12.3 × 10⁻¹⁶ Ω m² along b, 14.2 along a and 20.8 normal to the ab plane, with a harmonic mean of 15.0.", "The remaining notes are on the crystal's structure and ground state.", "The magnetic order is undecided, since the lowest states are too close to rank with confidence. DFT often gives a metal weak moments that the real one lacks, so this one's may not be real."]}, "run_times": {"this_property": ["r²SCAN single point with band energies, 47 runs (24 atoms, 384 k-points, spin-polarised): from 84 s (bands at 197 k-points) to 8.9 min (bands at 160 k-points) on 16 vCPUs, summing to 2.9 h.", "BoltzTraP2, band interpolation and Boltzmann transport, 4 runs (24 atoms, 40 bands): from 6 s (95 irreducible k-points) to 19 s (1,769 irreducible k-points) on 4 vCPUs (Intel Xeon), summing to 40 s.", "BoltzTraP2, band interpolation and Boltzmann transport (24 atoms, 40 bands, 4,940 irreducible k-points): 82 s on 32 vCPUs (AMD EPYC).", "Together these used 47 vCPU-hours."]}}